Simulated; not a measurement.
{"formula": "BaMgAg2Au", "space_group": "Imm2", "property": "electric field gradients and quadrupole couplings", "method": {"name": "r²SCAN", "program": "dft", "known_error": "These runs use's own PAW data, which differ from the ground state's."}, "notes": ["The gradients are for atoms at rest. Vzz is the tensor's principal value of largest size. A coupling is the size of eQVzz/h, for the isotope's tabulated quadrupole moment Q (Stone, IAEA, INDC(NDS)-0833, 2021). A site's number counts its element's sites in the structure's order.", "Spin–orbit coupling is left out, which can move the gradients at and beside Au. In our tests it moved some heavy elements' by next to nothing, and Bi's in Bi₂Se₃ by over half."], "caution": "Some of these results are doubtful; see the notes after them.", "values": {"sites": {"Ba": {"Vzz_1e21_V_per_m2": 3.36, "asymmetry": 0.49, "isotope": "137Ba", "quadrupole_coupling_size_MHz": 19.2, "highest_NQR_line_MHz": 9.96}, "Mg": {"Vzz_1e21_V_per_m2": 0.26, "asymmetry": 0.07, "isotope": "25Mg", "quadrupole_coupling_size_MHz": 1.26, "highest_NQR_line_MHz": 0.377}, "Ag1": {"Vzz_1e21_V_per_m2": -8.5, "asymmetry": 0.4}, "Ag2": {"Vzz_1e21_V_per_m2": -1.28, "asymmetry": 0.53}, "Au": {"Vzz_1e21_V_per_m2": -19.3, "asymmetry": 0.38, "Vzz_axis": "along c (towards a neighbouring Ag)", "isotope": "197Au", "quadrupole_coupling_size_MHz": 255, "highest_NQR_line_MHz": 131}}}, "structure": {"cell": {"a": 4.366, "b": 4.507, "c": 12.651}, "sites": [["Ba", "2a", 0, 0, 0], ["Mg", "2b", 0, 0.5, 0.2428], ["Ag", "2a", 0, 0, 0.3824], ["Ag", "2b", 0, 0.5, 0.7445], ["Au", "2a", 0, 0, 0.6061]], "relaxed_in": "r²SCAN", "starting_structure": "a calculated one from the Alexandria database"}, "ground_state": {"method": "r²SCAN", "program": "dft", "energy_above_hull_meV_per_atom": 61, "magnetic_order": "none"}, "notes_on_the_results": {"notes": ["By Löwdin's projections in the DFT code, Au's d orbitals hold 9.77 electrons, and dxy + dx²−y² − (dxz + dyz)/2 − dz² is 0.00, with z along the axis of Vzz. These counts move charge from anions to cations, so they compare only between sites with like neighbours, and to about 0.03 electron. A positive imbalance makes Vzz more positive, but uneven p orbitals, which aren't counted, often outweigh it.", "The gradient at Au is less sure than the known error says. Those of linear gold(I) were 11 to 38% too small, and those of square-planar gold(III) up to 1.9 mm/s off, most of all where the measured one is near zero.", "At Ba, Mg, Ag1 and Ag2, a coarser mesh of k-points may change the gradient by up to a quarter, or by 0.04 × 10²¹ V/m² where it is small."]}, "run_times": {"this_property": ["r²SCAN single point with electric field gradients (5 atoms, 3,200 k-points): 68 s on 4 vCPUs (Intel Xeon).", "r²SCAN single point with electric field gradients on a coarser k-mesh as a check (5 atoms, 1,536 k-points): 57 s on 4 vCPUs (Intel Xeon).", "r²SCAN single point (5 atoms, 768 k-points): 40 s on 4 vCPUs (AMD EPYC).", "Together these used 11 vCPU-minutes."]}}